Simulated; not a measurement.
{"formula": "Cs2H2Te", "space_group": "C2/c", "property": "relaxed structure and formation energy", "method": {"name": "r²SCAN+rVV10", "program": "dft"}, "notes": ["A learned potential took the relaxation's first steps, and DFT finished it. No distortion of lower symmetry was looked for, except any that an order of spins or orbitals brings, so the crystal may be unstable against one.", "The values with spin–orbit coupling rest on a further run, with no atom moved. All the others leave it out.", "The hull is built from a list of measured and predicted phases of these elements, in the same method. Most of those were relaxed by a learned potential and then loosely by DFT, which in a few left the potential's cell as it was.", "The formation energy leaves out zero-point energy, which matters with so much hydrogen.", "The formation energy is relative to bcc Cs, H₂ molecules and trigonal Te.", "Our list of phases has no other structure of this formula, so none was compared.", "The gap in r²SCAN+rVV10 is typically 20 to 30% too narrow, by our tests.", "With spin–orbit coupling a gap in r²SCAN+rVV10 is usually too narrow, so it needn't be nearer the real one than the gap without."], "values": {"formation_energy_eV_per_atom": -0.77, "energy_above_hull_meV_per_atom": 0, "cohesive_energy_eV_per_atom": 2.52, "band_gap_eV": 3.06, "gap_is_direct": false, "least_direct_gap_eV": 3.28, "density_g_per_cm3": 3.83, "volume_Å3_per_atom": 34.25, "magnetic_order": "none", "formation_energy_with_spin_orbit_eV_per_atom": -0.768, "band_gap_with_spin_orbit_eV": 2.92, "least_direct_gap_with_spin_orbit_eV": 3.13, "dimensions_of_bonding": 3, "is_polar": false, "nearest_neighbours_Å": {"H–H": 0.75, "Cs–H": 3.59, "Cs–Te": 3.8}, "neighbours": {"Cs": "4 H at 3.59 to 3.68 Å and 4 Te at 3.80 to 3.84 Å [CsH₄Te₄ cube]", "H": "1 H at 0.75 Å and 4 Cs at 3.59 to 3.68 Å", "Te": "8 Cs at 3.80 to 3.84 Å"}, "lowest_mixture_of_other_formulas": [{"formula": "Cs2Te", "space_group": "Pnma", "share_of_atoms": 0.6, "formation_energy_eV_per_atom": -1.257, "structure_is_from": "the Materials Project"}, {"formula": "H2", "space_group": "I4/mmm", "share_of_atoms": 0.4, "formation_energy_eV_per_atom": -0.004, "structure_is_from": "the Materials Project"}], "energy_above_that_mixture_meV_per_atom": -14}, "structure": {"cell": {"a": 10.992, "b": 6.208, "c": 10.745, "beta": 110.89}, "sites": [["Cs", "8f", 0.1278, 0.2291, 0.1287], ["H", "8f", 0.2245, 0.2923, 0.4851], ["Te", "4e", 0, 0.7247, 0.25]], "relaxed_in": "r²SCAN+rVV10", "before_relaxation": {"source": "a calculated one from the Alexandria database", "space_group": "C2/c", "cell": {"a": 11.056, "b": 6.282, "c": 10.944, "beta": 110.81}, "sites": [["Cs", "8f", 0.1261, 0.2345, 0.1269], ["H", "8f", 0.226, 0.2936, 0.4839], ["Te", "4e", 0, 0.7293, 0.25]]}}, "notes_on_the_results": {"notes": ["The relaxed crystal is itself among the listed phases, one from Alexandria.", "No moments survive from a start with parallel spins.", "The band gap is indirect, from the zone-boundary point k = (0.5, 0.5, −0.5) to a point near k = (0.22, 0.22, 0.21). The least direct gap lies at a point near k = (0.31, 0.25, 0.14). Here k is in the reciprocal axes of the conventional cell."], "on_the_method": {"known_error": "On compounds with a large volume per atom in our tests, it missed measured formation enthalpies by 0.06 eV per atom and volumes by 1.7% on average. Its competing phases and elements may have used any of our builds. Put on one zero, their energies agreed within 0.13 meV per atom in nine of ten, but about one magnetic run in fifty ended in another state."}}, "run_times": {"relaxation_and_ground_state": ["The learned potential PET-MAD, first guess at the structure, which DFT may not use (10 atoms): 21 s on 4 vCPUs (AMD EPYC).", "r²SCAN+rVV10 single point, 2 runs (10 atoms): 8 s (24 k-points) and 15 s (30 k-points, spin-polarised) on 4 vCPUs (Intel Xeon).", "r²SCAN+rVV10 relaxation, 2 runs (10 atoms): 7 s (30 k-points, 7 steps) and 8 s (108 k-points, 2 steps) on 16 vCPUs (Intel Xeon).", "r²SCAN+rVV10 single point with band energies, 2 runs (10 atoms, 30 k-points): 12 s (bands at 44 k-points) and 13 s (bands at 78 k-points) on 16 vCPUs (Intel Xeon).", "r²SCAN+rVV10+SOC single point with band energies, 2 runs (10 atoms, 24 k-points): 9 s (with a search for the band edges over many further k-points) and 12 s (bands at 13 k-points) on 16 vCPUs.", "Together these used 19 vCPU-minutes."]}}